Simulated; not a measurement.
{"formula": "NaBiZnTe3", "space_group": "P2_1/m", "property": "electric field gradients and quadrupole couplings", "method": {"name": "r²SCAN+rVV10", "program": "dft", "known_error": "In our tests on 74 crystals, 83 quadrupole couplings of various elements lay typically 10% from the measured ones, and within 25% four times in five, though small ones can be far off."}, "notes": ["The gradients are for atoms at rest. Vzz is the tensor's principal value of largest size. A coupling is the size of eQVzz/h, for the isotope's tabulated quadrupole moment Q (Stone, IAEA, INDC(NDS)-0833, 2021, and for Bi arXiv:2503.19488). A site's number counts its element's sites in the structure's order. The gradients are calculated with harder PAW data than usual, which can change the gradients at elements other than Bi by about a tenth.", "Spin–orbit coupling is left out, which can move the gradients at and beside Bi and Te. In our tests it moved some heavy elements' by next to nothing, and Bi's in Bi₂Se₃ by over half.", "The remaining notes are on the crystal's structure and ground state.", "Without spin–orbit coupling, the gap in r²SCAN+rVV10 of a compound of Pb, Bi or Po can be far wider than the real one, as it is in PbTe and Bi₂Te₃.", "With spin–orbit coupling a gap in r²SCAN+rVV10 is usually too narrow, so it needn't be nearer the real one than the gap without."], "caution": "Some of these results are doubtful; see the notes after them.", "values": {"sites": {"Na": {"Vzz_1e21_V_per_m2": 0.44, "asymmetry": 0.18, "isotope": "23Na", "quadrupole_coupling_size_MHz": 1.1, "highest_NQR_line_MHz": 0.554}, "Bi": {"Vzz_1e21_V_per_m2": -6.74, "asymmetry": 0.84, "Vzz_axis": "towards a neighbouring Te", "isotope": "209Bi", "quadrupole_coupling_size_MHz": 68.8, "highest_NQR_line_MHz": 10.8}, "Zn": {"Vzz_1e21_V_per_m2": -1.69, "asymmetry": 0.35, "isotope": "67Zn", "quadrupole_coupling_size_MHz": 4.98, "highest_NQR_line_MHz": 1.46}, "Te1": {"Vzz_1e21_V_per_m2": -4.46, "asymmetry": 0.77}, "Te2": {"Vzz_1e21_V_per_m2": 14.1, "asymmetry": 0.37}, "Te3": {"Vzz_1e21_V_per_m2": -11.6, "asymmetry": 0.12}}}, "structure": {"cell": {"a": 9.073, "b": 4.338, "c": 9.978, "beta": 102.43}, "sites": [["Na", "2e", 0.1887, 0.25, 0.2374], ["Bi", "2e", 0.6679, 0.25, 0.1384], ["Zn", "2e", 0.0811, 0.25, 0.5973], ["Te", "2e", 0.0879, 0.25, 0.8627], ["Te", "2e", 0.5744, 0.25, 0.8316], ["Te", "2e", 0.7786, 0.25, 0.4797]], "relaxed_in": "r²SCAN+rVV10", "starting_structure": "a calculated one from the Alexandria database"}, "ground_state": {"method": "r²SCAN+rVV10", "program": "dft", "energy_above_hull_meV_per_atom": 64, "magnetic_order": "none"}, "notes_on_the_results": {"notes": ["By Löwdin's projections, Bi's p orbital along the axis of Vzz holds 0.85 electrons, and the two across it 0.84 each on average. These counts move charge from anions to cations, so they compare only between sites with like neighbours, and to about 0.03 electron. In our tests an imbalance of under 0.2 electron followed the gradient poorly.", "Where the asymmetry is near 1, Vzz's sign and axis say little."]}, "run_times": {"this_property": ["r²SCAN+rVV10 single point with electric field gradients (12 atoms, 100 k-points, 800 eV cutoff): 28 s on 16 vCPUs (Intel Xeon).", "r²SCAN+rVV10 single point (12 atoms, 100 k-points): 18 s on 16 vCPUs (Intel Xeon).", "Together these used 12 vCPU-minutes."]}}